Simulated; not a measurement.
{"formula": "MgRh", "space_group": "Pm-3m", "property": "orbital make-up of the electronic states", "method": {"name": "r²SCAN, with Löwdin's projections of the states", "program": "our DFT code", "known_error": "In our tests on 61 crystals, our DFT code and VASP agreed within 0.05 eV on a centre and 1 point on a share nine times in ten, but another choice of orbitals often changes a share by 10 to 60% of itself, and typically moves a centre by 0.1 eV, or by 0.3 for an early metal's d and 0.7 for a metal's p."}, "notes": ["Our DFT code projects the states on free atoms' orbitals, made orthogonal by Löwdin's method, and our own script averages over energy, so counts and shares are approximate.", "A shell's centre is the mean energy of the middle 80% of its filled states, over all its element's atoms, and its marks are the means around their 10% and 90% points. Its count includes its share of the bonds, so a formally empty shell has one too.", "Energies are from the Fermi level, and states are counted down to −12 eV. A shell may have gaps between its marks, so its centre is a mean and needn't be a level. Weight in a distant band can pull a mark far out, and the centre too.", "Densities of states are of both spins, and are converged to about 5%, except beside narrow peaks and in dips. Those at the Fermi level are averaged over about 0.1 eV, so beside a steep edge they take in its tail.", "The rest of the states lies in shells that aren't named, such as most elements' outer s, or in no orbital, as between the atoms. Most metals' empty p shells aren't projected on, so their neighbours' counts and shares take in part of that weight."], "structure": {"cell": {"a": 3.09}, "sites": [["Mg", "1a", 0, 0, 0], ["Rh", "1b", 0.5, 0.5, 0.5]], "relaxed_in": "r²SCAN", "starting_structure": "a measured one from the Crystallography Open Database"}, "values": {"filled_shells": {"Rh 4d": {"electrons_per_atom": 8.9, "centre_eV": -1.72, "lower_mark_eV": -3.3, "upper_mark_eV": -0.5}}, "states_at_the_fermi_level_per_eV_per_atom": 0.45, "mean_states_per_eV_per_atom_in_ranges_from_the_fermi_level": {"−1.5 to 0 eV": 1.54, "−0.3 to 0 eV": 0.71, "0 to 0.3 eV": 0.43, "0 to 1.5 eV": 0.27}, "shares_at_the_fermi_level_percent": {"Rh 4d": 65, "the rest": 35}, "states_at_the_fermi_level_per_eV_per_atom_of_its_element": {"Rh 4d": 0.58}}, "ground_state": {"method": "r²SCAN", "program": "our DFT code", "energy_above_hull_meV_per_atom": 0, "magnetic_order": "none"}, "notes_on_the_results": {"notes": ["Within 1.5 eV of the Fermi level the density of states, per eV and atom and averaged over about 0.1 eV, is highest (2.50) at −0.90 eV. It stays above half of that from −1.63 to −0.33 eV. Within 1.5 eV of the Fermi level it is lowest (0.13) at +1.35 eV."]}, "run_times": {"this_property": ["Our DFT code, r²SCAN single point with density of states (2 atoms, 12×12×12 k-mesh, 21×21×21 k-mesh for the density of states): 2 s on 4 vCPUs (AMD EPYC)."]}}